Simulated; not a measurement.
{"formula": "Al(OH)2Br·2H2O", "space_group": "C2/c", "property": "Raman spectrum", "method": {"name": "harmonic modes at Γ, from force constants by displacements in r²SCAN+rVV10, and Born charges and Raman tensors by perturbation theory in r²SCAN, with Placzek's formula for a powder's areas at 532 nm and 300 K, off resonance", "program": "The DFT code, with our own scripts for the modes, their symmetries and their areas", "known_error": "In our tests on 40 insulators, half of 110 measured Raman lines were met within 1.4%, and nine in ten within 7%; the line of largest area was the one that is measured strongest in 8 of 10 crystals (whose spectra we took from memory), and no efficiency was set against a measured one."}, "notes": ["Strongest means of largest area. Widths aren't calculated, and a narrow line may stand taller.", "Only a few kinds of bond are examined in naming a mode's motion, so it may also stretch others.", "The remaining notes are on the crystal's structure and ground state.", "The gap in r²SCAN+rVV10 is typically 20 to 30% too narrow, by our tests."], "caution": "Some of these results are doubtful; see the notes after them.", "structure": {"cell": {"a": 9.068, "b": 13.168, "c": 5.142, "beta": 122.93}, "sites": [["Al", "4e", 0, 0.0502, 0.25], ["O", "8f", 0.1312, 0.0403, 0.6764], ["O", "8f", 0.1448, 0.1639, 0.2708], ["H", "8f", 0.0902, 0.2162, 0.1094], ["H", "8f", 0.2386, 0.0741, 0.8271], ["H", "8f", 0.2576, 0.1493, 0.2962], ["Br", "4e", 0, 0.6553, 0.25]], "relaxed_in": "r²SCAN+rVV10", "starting_structure": "a measured one from the Crystallography Open Database"}, "values": {"lines_allowed_by_symmetry": 36, "strongest_line_cm-1": 3528, "strongest_line_percent_of_area": 24, "strongest_line_efficiency_1e-9_per_cm_per_sr": 100, "total_efficiency_1e-9_per_cm_per_sr": 430, "lines": [{"frequency_cm-1": 23, "symmetry": "Bg", "area_percent_of_strongest": null, "kinetic_energy_and_motion": "Br 71%, O 24%"}, {"frequency_cm-1": 67, "symmetry": "Ag", "area_percent_of_strongest": 12, "kinetic_energy_and_motion": "Br 97%"}, {"frequency_cm-1": 91, "symmetry": "Bg", "area_percent_of_strongest": 6, "kinetic_energy_and_motion": "Br 94%"}, {"frequency_cm-1": 119, "symmetry": "Bg", "area_percent_of_strongest": 3, "kinetic_energy_and_motion": "O 66%, Br 25%"}, {"frequency_cm-1": 189, "symmetry": "Bg", "area_percent_of_strongest": "<1", "kinetic_energy_and_motion": "O 80%; shifts H₂O groups"}, {"frequency_cm-1": 197, "symmetry": "Ag", "area_percent_of_strongest": 9, "kinetic_energy_and_motion": "O 84%; shifts H₂O groups"}, {"frequency_cm-1": 217, "symmetry": "Ag", "area_percent_of_strongest": 4, "kinetic_energy_and_motion": "O 87%; shifts H₂O groups"}, {"frequency_cm-1": 222, "symmetry": "Bg", "area_percent_of_strongest": 1, "kinetic_energy_and_motion": "O 86%"}, {"frequency_cm-1": 263, "symmetry": "Bg", "area_percent_of_strongest": "<1", "kinetic_energy_and_motion": "Al 49%, O 35%, H 16%"}, {"frequency_cm-1": 272, "symmetry": "Ag", "area_percent_of_strongest": "<1", "kinetic_energy_and_motion": "O 84%"}, {"frequency_cm-1": 326, "symmetry": "Ag", "area_percent_of_strongest": "<1", "kinetic_energy_and_motion": "O 45%, Al 43%"}, {"frequency_cm-1": 358, "symmetry": "Bg", "area_percent_of_strongest": 2, "kinetic_energy_and_motion": "H 79%, O 16%"}, {"frequency_cm-1": 375, "symmetry": "Bg", "area_percent_of_strongest": "<1", "kinetic_energy_and_motion": "O 47%, H 44%"}, {"frequency_cm-1": 403, "symmetry": "Bg", "area_percent_of_strongest": "<1", "kinetic_energy_and_motion": "H 80%, O 17%; turns OH groups"}, {"frequency_cm-1": 406, "symmetry": "Ag", "area_percent_of_strongest": 1, "kinetic_energy_and_motion": "H 81%, O 19%"}, {"frequency_cm-1": 426, "symmetry": "Ag", "area_percent_of_strongest": "<1", "kinetic_energy_and_motion": "O 70%, H 26%; shifts OH groups"}, {"frequency_cm-1": 465, "symmetry": "Ag", "area_percent_of_strongest": 7, "kinetic_energy_and_motion": "H 97%"}, {"frequency_cm-1": 500, "symmetry": "Bg", "area_percent_of_strongest": 2, "kinetic_energy_and_motion": "Al 54%, O 39%"}, {"frequency_cm-1": 519, "symmetry": "Ag", "area_percent_of_strongest": "<1", "kinetic_energy_and_motion": "O 56%, Al 33%; stretches Al–O"}, {"frequency_cm-1": 573, "symmetry": "Bg", "area_percent_of_strongest": "<1", "kinetic_energy_and_motion": "O 61%, Al 30%; shifts OH groups"}, {"frequency_cm-1": 638, "symmetry": "Ag", "area_percent_of_strongest": 7, "kinetic_energy_and_motion": "O 85%; shifts OH groups"}, {"frequency_cm-1": 647, "symmetry": "Bg", "area_percent_of_strongest": 1, "kinetic_energy_and_motion": "H 79%, O 21%; turns H₂O groups"}, {"frequency_cm-1": 700, "symmetry": "Ag", "area_percent_of_strongest": 7, "kinetic_energy_and_motion": "H 84%, O 15%; turns H₂O groups"}, {"frequency_cm-1": 704, "symmetry": "Bg", "area_percent_of_strongest": 1, "kinetic_energy_and_motion": "O 43%, Al 29%, H 28%; stretches Al–O"}, {"frequency_cm-1": 713, "symmetry": "Bg", "area_percent_of_strongest": 2, "kinetic_energy_and_motion": "H 70%, O 21%; turns H₂O groups"}, {"frequency_cm-1": 749, "symmetry": "Ag", "area_percent_of_strongest": 9, "kinetic_energy_and_motion": "H 83%; turns H₂O groups"}, {"frequency_cm-1": 922, "symmetry": "Ag", "area_percent_of_strongest": 2, "kinetic_energy_and_motion": "H 87%; turns OH groups"}, {"frequency_cm-1": 951, "symmetry": "Bg", "area_percent_of_strongest": 2, "kinetic_energy_and_motion": "H 84%, O 15%; turns OH groups"}, {"frequency_cm-1": 1644, "symmetry": "Bg", "area_percent_of_strongest": 4, "kinetic_energy_and_motion": "H 93%; bends H₂O groups"}, {"frequency_cm-1": 1654, "symmetry": "Ag", "area_percent_of_strongest": 4, "kinetic_energy_and_motion": "H 93%; bends H₂O groups"}, {"frequency_cm-1": 3417, "symmetry": "Bg", "area_percent_of_strongest": 51, "kinetic_energy_and_motion": "H 94%; stretches O–H"}, {"frequency_cm-1": 3438, "symmetry": "Ag", "area_percent_of_strongest": 49, "kinetic_energy_and_motion": "H 94%; stretches O–H"}, {"frequency_cm-1": 3498, "symmetry": "Bg", "area_percent_of_strongest": "<1", "kinetic_energy_and_motion": "H 94%; stretches O–H"}, {"frequency_cm-1": 3528, "symmetry": "Ag", "area_percent_of_strongest": 100, "kinetic_energy_and_motion": "H 95%; stretches O–H"}, {"frequency_cm-1": 3708, "symmetry": "Bg", "area_percent_of_strongest": 38, "kinetic_energy_and_motion": "H 94%; stretches O–H"}, {"frequency_cm-1": 3741, "symmetry": "Ag", "area_percent_of_strongest": 86, "kinetic_energy_and_motion": "H 94%; stretches O–H"}], "optical_modes_by_where_symmetry_allows_them": {"Raman": "17Ag + 19Bg", "infrared": "16Au + 17Bu"}, "mean_electronic_permittivity": 2.44}, "ground_state": {"method": "r²SCAN+rVV10", "program": "dft", "energy_above_hull_meV_per_atom": 3, "magnetic_order": "none"}, "notes_on_the_results": {"notes": ["Its lines under 50 cm⁻¹ aren't counted among the strongest, in the shares or in the efficiencies. They lie close to the laser's own line, and their areas go nearly as the inverse square of an unsure frequency. As calculated, and in percent of the strongest line above 50 cm⁻¹, the area is 6 at 23 cm⁻¹.", "The line at 3741 cm⁻¹ is 86% as strong as the strongest, so a small error could make them change places.", "In the vibration at 3528 cm⁻¹, with the largest move of an atom taken as 0.1 Å, the first-order changes of length include −0.01 to +0.11 Å for O–H (0.96 to 0.98 Å long).", "For the three strongest lines above 50 cm⁻¹, the sites with at least 15% of the kinetic energy are: H3 (91%) in the Ag line at 3528 cm⁻¹; H2 (92%) in the Ag line at 3741 cm⁻¹; H1 (94%) in the Bg line at 3417 cm⁻¹. An element's sites are numbered in the structure's order.", "In its harmonic spectrum, by frozen waves, a mode at Γ or on the zone's boundary is too soft, beside the calculation's noise, to be sure of its frequency or that it's real."]}, "run_times": {"this_property": ["r²SCAN+rVV10 finite-difference Γ-point phonons with their ground state (24 atoms, 45 k-points): 3.1 min on 16 vCPUs (Intel Xeon).", "r²SCAN DFPT permittivity and Born charges with their ground state (24 atoms, 45 k-points, further k-points of its own for the field's response): 10 s on 16 vCPUs (AMD EPYC).", "r²SCAN DFPT Raman tensors and χ⁽²⁾ with their ground state (24 atoms, 12 k-points, 36-point k-mesh for the density and further k-points of its own for the field's response): 46 s on 16 vCPUs (Intel Xeon).", "Together these used 64 vCPU-minutes."]}}